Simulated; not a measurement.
{"formula": "BiFe2InO6", "space_group": "R3", "property": "refractive index and optical absorption", "method": {"name": "r²SCAN+U by independent particles, moved to HSE06's gap, without excitons, local fields, phonons or spin–orbit coupling", "program": "dft", "known_error": "We have no test on magnets, and in our tests on 54 other crystals with direct gaps over 1.2 eV, it missed the refractive index measured below the gap by 3% on average."}, "notes": ["In a magnet one shift for all transitions is crude, and those within an ion's own shell, which colour many such crystals, are missing. If p, d or f levels of Bi form a band edge, spin–orbit coupling mixes them, which can brighten a weak or forbidden transition, though not one that parity forbids.", "The onsets share the error of HSE06's gap. In our tests on 44 magnetic insulators of 3d metals, HSE06 missed the measured gap, mostly an edge of absorption, by 0.7 eV on average, and was usually too wide.", "Coordinates of k are in the reciprocal axes of the conventional cell.", "The remaining notes are on the crystal's structure and ground state.", "In our tests on oxides, the gap in r²SCAN with a U missed measured ones by 0.5 eV on average, and was about as often too wide as too narrow.", "r²SCAN+U can choose the wrong magnetic order, or give one to a crystal that really has none."], "values": {"refractive_index_at_long_wavelengths": 2.38, "electronic_permittivity": 5.68, "refractive_index_at_589_nm": 2.53, "refractive_index_at_589_nm_by_polarisation": {"across c": 2.57, "along c": 2.44}, "birefringence_at_long_wavelengths": 0.101, "birefringence_at_589_nm": 0.13, "abbe_number": 11, "onset_of_direct_absorption_at_1_per_μm_eV": 3.01, "onset_above_band_gap_eV": 0.22, "onset_of_direct_absorption_at_10_per_μm_eV": 3.2, "direct_absorption_at_589_nm_per_μm": 0, "efficiency_of_an_ideal_solar_cell_0.5_μm_thick_by_direct_absorption_percent": 4.5}, "structure": {"cell": {"a": 5.43, "c": 13.953}, "sites": [["Bi", "3a", 0, 0, 0], ["Fe", "3a", 0, 0, 0.2253], ["Fe", "3a", 0, 0, 0.7244], ["In", "3a", 0, 0, 0.5081], ["O", "9b", 0.0527, 0.7023, 0.7912], ["O", "9b", 0.0933, 0.3506, 0.2917]], "relaxed_in": "r²SCAN+U (U = 2.5 eV on Fe)", "starting_structure": "a calculated one from the Alexandria database"}, "ground_state": {"method": "r²SCAN+U", "program": "dft", "energy_above_hull_meV_per_atom": 52, "magnetic_order": "ferrimagnetic"}, "notes_on_the_results": {"notes": ["Every transition is moved up by 0.75 eV, which makes the least direct gap 2.79 eV, as in HSE06. That is also its band gap.", "The transition across r²SCAN+U's least direct gap, at the zone-boundary point k = (0, 0, 1.5), is weak: its Kane energy 2|p|²/m is 0.08 eV, as a mean over polarisations (0.00 across c and 0.24 along c). The first transition at that point whose mean Kane energy is 1 eV or more lies 1.34 eV higher.", "Up to 10 eV, the mean ε₂, smoothed by 0.1 eV, has peaks of 3.0 at 3.4 eV, 7.1 at 5.0 eV, 6.6 at 5.9 eV and 7.1 at 6.6 eV.", "Sunlight (AM1.5G) offers 3.2 mA/cm² above the band gap of 2.79 eV, of which a film 500 nm thick on a mirror, with no reflection at its front, absorbs 2.0. With only the radiative loss of a perfect absorber with that gap, a film's efficiency would be 4.5%."]}, "run_times": {"this_property": ["HSE06 single point with band energies (10 atoms, 4×4×4 k-mesh, bands at 1 k-point, spin-polarised): 22 s on 16 vCPUs (AMD EPYC).", "r²SCAN+U single point with independent-particle optics (10 atoms, 7×7×7 k-mesh, 86 bands, k·p interpolation between the k-points, spin-polarised): 1.8 min on 4 vCPUs (AMD EPYC).", "r²SCAN+U single point with independent-particle optics (10 atoms, 7×7×7 k-mesh, 1 k-point for the optics, 25 empty bands, spin-polarised): 86 s on 4 vCPUs (AMD EPYC).", "Together these used 19 vCPU-minutes."]}}